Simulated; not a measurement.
{"formula": "La2Mg2Zn15", "space_group": "R-3m", "property": "plasma frequency and Fermi velocity", "method": {"name": "r²SCAN", "program": "The DFT code and BoltzTraP2 26.3.1", "known_error": "In our tests on 28 metals, its plasma frequencies missed the measured ones by 13% in the median and were mostly too high, most of all in the magnets Fe and FeSn, at 1.7 and 2.6 times the measured."}, "notes": ["BoltzTraP2 interpolated the bands from 1353 irreducible k-points. The sums over the Fermi surface are at 300 K, without spin–orbit coupling. The plasma frequency is Drude's, unscreened. All electrons are taken to have one mean free path λ, which isn't calculated. Correlations that make electrons heavier are left out."], "values": {"plasma_frequency_eV": 3.86, "rms_fermi_velocity_1e5_m_per_s": 6.37, "resistivity_times_mean_free_path_1e-16_ohm_m2": 22.2, "lowest_plasma_frequency_eV": 3.76, "highest_plasma_frequency_eV": 4.05, "resistivity_times_mean_free_path_along_best_axis_1e-16_ohm_m2": 21.4, "resistivity_times_mean_free_path_along_worst_axis_1e-16_ohm_m2": 22.7}, "structure": {"cell": {"a": 9.121, "c": 13.357}, "sites": [["La", "6c", 0, 0, 0.3416], ["Mg", "6c", 0, 0, 0.1031], ["Zn", "9d", 0.5, 0, 0.5], ["Zn", "18f", 0.2898, 0, 0], ["Zn", "18h", 0.1631, 0.8369, 0.4869]], "relaxed_in": "r²SCAN", "starting_structure": "a calculated one from the Alexandria database"}, "ground_state": {"method": "r²SCAN", "program": "dft", "energy_above_hull_meV_per_atom": 2, "magnetic_order": "none"}, "notes_on_the_results": {"notes": ["The plasma frequency is 3.76 eV in the ab plane and 4.05 along c, with a root mean square of 3.86. On their own k-mesh, these sums have 0.24 states per eV and atom at the Fermi level.", "The resistivity times λ is 22.7 × 10⁻¹⁶ Ω m² in the ab plane and 21.4 along c, with a harmonic mean of 22.2."]}, "run_times": {"this_property": ["r²SCAN single point with band energies, 9 runs (19 atoms, 175 k-points): from 11 s (bands at 35 k-points) to 2.2 min (bands at 1,353 k-points) on 16 vCPUs (AMD EPYC), summing to 7.5 min.", "BoltzTraP2, band interpolation and Boltzmann transport, 5 runs (19 atoms): from 5 s (7 bands, 35 irreducible k-points) to 19 s (8 bands, 1,353 irreducible k-points) on 4 vCPUs (Intel Xeon), summing to 42 s.", "Together these used 2.1 vCPU-hours."]}}